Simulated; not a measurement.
{"formula": "K2Li2UTe4", "space_group": "C2/m", "property": "orbital make-up of the electronic states", "method": {"name": "r²SCAN+rVV10, with Löwdin's projections of the states", "program": "our DFT code", "known_error": "In our tests on 61 crystals, our DFT code and VASP agreed within 0.05 eV on a centre and 1 point on a share nine times in ten, but another choice of orbitals often changes a share by 10 to 60% of itself, and typically moves a centre by 0.1 eV, or by 0.3 for an early metal's d and 0.7 for a metal's p."}, "notes": ["Our DFT code projects the states on free atoms' orbitals, made orthogonal by Löwdin's method, and our own script averages over energy, so counts and shares are approximate.", "A shell's centre is the mean energy of the middle 80% of its filled states, over all its element's atoms, and its marks are the means around their 10% and 90% points. Its count includes its share of the bonds, so a formally empty shell has one too.", "Energies are from the valence-band top, and states are counted down to −12 eV, or −17 for K 3p, U 6d, Te 5s and Te 5p. A shell may have gaps between its marks, so its centre is a mean and needn't be a level. Weight in a distant band can pull a mark far out, and the centre too.", "In reality the 5f states of U are much changed by spin–orbit coupling and by correlation, which are left out, so their figures are only a rough guide.", "The shares of the highest filled and the lowest empty state are means over any states that are degenerate with them. Those within 0.3 eV can differ, since a flatter band nearby can outweigh that state.", "The rest of the states lies in shells that aren't named, such as most elements' outer s, or in no orbital, as between the atoms. Most metals' empty p shells aren't projected on, so their neighbours' counts and shares take in part of that weight.", "The d shell of U is wide enough to take in part of the neighbours' states, so its weight in the filled states can be too high.", "These states are calculated without spin–orbit coupling, which would split Te 5p.", "The remaining notes are on the crystal's structure and ground state.", "A partly filled 5f shell has several states in r²SCAN, and a calculation can end in one that is up to 0.1 eV per atom above the lowest, with another gap and another ranking of the magnetic orders.", "The ground state's moments on uranium are the spins alone, without the orbital moments that spin–orbit coupling brings. The real moments on uranium, and their order, may be quite different, or they may vanish.", "With moments on an open 5f shell, the gap in r²SCAN+rVV10 was typically one to two thirds of HSE06's in our tests, both without spin–orbit coupling, which may narrow them.", "With spin–orbit coupling a gap in r²SCAN+rVV10 is usually too narrow, so it needn't be nearer the real one than the gap without.", "r²SCAN+rVV10 can choose the wrong magnetic order, or give one to a crystal that really has none."], "structure": {"cell": {"a": 16.342, "b": 4.535, "c": 8.254, "beta": 110.64}, "sites": [["K", "4i", 0.1361, 0, 0.5641], ["Li", "4i", 0.3172, 0, 0.0093], ["U", "2a", 0, 0, 0], ["Te", "4i", 0.1986, 0, 0.1875], ["Te", "4i", 0.4855, 0, 0.2436]], "relaxed_in": "r²SCAN+rVV10", "starting_structure": "a calculated one from the Alexandria database"}, "values": {"filled_shells": {"K 3p": {"electrons_per_atom": 6.0, "centre_eV": -13.99, "lower_mark_eV": -14.0, "upper_mark_eV": -13.9}, "U 6d": {"electrons_per_atom": 2.4, "centre_eV": null, "lower_mark_eV": null, "upper_mark_eV": -1.2}, "U 5f": {"electrons_per_atom": 2.9, "centre_eV": -0.52, "lower_mark_eV": -1.5, "upper_mark_eV": -0.1}, "Te 5s": {"electrons_per_atom": 1.7, "centre_eV": -10.11, "lower_mark_eV": -10.5, "upper_mark_eV": -9.5}, "Te 5p": {"electrons_per_atom": 4.8, "centre_eV": -1.68, "lower_mark_eV": -2.8, "upper_mark_eV": -0.7}}, "shares_within_0.3_eV_of_the_valence_band_top_percent": {"U 5f": 79, "Te 5p": 18, "U 6d": 1, "the rest": 1}, "shares_within_0.3_eV_of_the_conduction_band_bottom_percent": {"U 5f": 79, "Te 5p": 17, "U 6d": 1, "Te 5s": 1, "the rest": 3}, "shares_of_the_highest_filled_state_percent": {"U 5f": 67, "Te 5p": 32, "the rest": 1}, "shares_of_the_lowest_empty_state_percent": {"U 5f": 81, "Te 5p": 13, "U 6d": 1, "Te 5s": 1, "the rest": 3}}, "ground_state": {"method": "r²SCAN+rVV10", "program": "our DFT code", "energy_above_hull_meV_per_atom": 0, "magnetic_order": "antiferromagnetic"}, "notes_on_the_results": {"notes": ["Part of U 6d lies far down, among the s bands, which pull its lower mark down to −10.2 eV, and can pull its centre too, which comes out at −3.02 eV, so neither is given as a value.", "The highest energy at which K 3p holds most of the states is −13.93 eV, and the next band begins 3.05 eV above that."]}, "run_times": {"this_property": ["Our DFT code, r²SCAN+rVV10 single point with density of states (18 atoms, 4×4×4 k-mesh, 448-point k-mesh for the density of states, spin-polarised): 34 min on 16 vCPUs (Intel Xeon)."]}}